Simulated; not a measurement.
{"formula": "Ba3Ge2P4", "space_group": "C2/c", "property": "relaxed structure and formation energy", "method": {"name": "r²SCAN+rVV10", "program": "dft"}, "notes": ["The hull is built from a list of measured and predicted phases of these elements, in the same method. Most of those were relaxed by a learned potential and then loosely by DFT, which in a few left the potential's cell as it was.", "A label such as Ba1 counts that element's sites, in the structure's order.", "The formation energy is relative to bcc Ba, diamond Ge and black P (measured enthalpies usually start from red P or else from white P, which lies higher)."], "caution": "Some of these results are doubtful; see the notes after them.", "structure": {"cell": {"a": 15.617, "b": 8.895, "c": 7.4, "beta": 92.97}, "sites": [["Ba", "4e", 0, 0.0174, 0.25], ["Ba", "8f", 0.129, 0.3852, 0.584], ["Ge", "8f", 0.1883, 0.1525, 0.9942], ["P", "8f", 0.0622, 0.2772, 0.9963], ["P", "8f", 0.2128, 0.0618, 0.683]], "relaxed_in": "r²SCAN+rVV10", "before_relaxation": {"source": "a calculated one from the Alexandria database", "space_group": "C2/c", "cell": {"a": 15.577, "b": 8.787, "c": 7.919, "beta": 90.56}, "sites": [["Ba", "4e", 0, 0.0223, 0.25], ["Ba", "8f", 0.1323, 0.3939, 0.6031], ["Ge", "8f", 0.1864, 0.149, 0.9921], ["P", "8f", 0.0581, 0.2739, 0.9847], ["P", "8f", 0.2133, 0.0587, 0.6831]]}}, "values": {"formation_energy_eV_per_atom": -0.847, "energy_above_hull_meV_per_atom": 94, "cohesive_energy_eV_per_atom": 4.07, "band_gap_eV": 0.36, "gap_is_direct": true, "least_direct_gap_eV": 0.36, "density_g_per_cm3": 4.41, "volume_Å3_per_atom": 28.52, "magnetic_order": "none", "dimensions_of_bonding": 3, "is_polar": false, "nearest_neighbours_Å": {"Ge–P": 2.26, "Ba–P": 3.16}, "neighbours": {"Ba1": "6 P (2 at 3.16, 2 at 3.31 and 2 at 3.46 Å)", "Ba2": "6 P at 3.16 to 3.41 Å", "Ge": "3 P (1 at 2.26, 1 at 2.38 and 1 at 2.49 Å) and 1 Ge at 2.59 Å [GeP₃, with angles of 105, 110 and 120°]", "P1": "1 Ge at 2.26 Å and 5 Ba at 3.16 to 3.41 Å", "P2": "2 Ge at 2.38 and 2.49 Å (141° apart) and 4 Ba at 3.23 to 3.46 Å"}, "shortest_distances_of_other_pairs_Å": {"Ba–Ge": 3.69, "Ba–Ba": 3.71}, "lowest_mixture_of_other_formulas": [{"formula": "Ba2GeP2", "space_group": "P2_1/c", "share_of_atoms": 0.556, "formation_energy_eV_per_atom": -1.07, "structure_is_from": "the Materials Project"}, {"formula": "BaGe2P2", "space_group": "P4_2mc", "share_of_atoms": 0.278, "formation_energy_eV_per_atom": -0.64, "structure_is_from": "the Materials Project"}, {"formula": "BaP2", "space_group": "P2_1/c", "share_of_atoms": 0.167, "formation_energy_eV_per_atom": -1.016, "structure_is_from": "the Materials Project"}], "energy_above_that_mixture_meV_per_atom": 94}, "notes_on_the_results": {"notes": ["DFT reaches this structure both by itself and after a learned potential has taken the relaxation's first steps. No distortion of lower symmetry was looked for, except any that an order of spins or orbitals brings, so the crystal may be unstable against one.", "With a gap as narrow as this crystal's, r²SCAN+rVV10 can put the wrong valley lowest, as it does in Ge.", "Through its 6 P, Ba1 shares faces with 2 Ba, edges with 2 Ba and 4 Ge, and corners with 12 Ba (Ba–P–Ba 91 to 158°). Through its 6 P, Ba2 shares a face with 1 Ba, edges with 5 Ba and 2 Ge, and corners with 8 Ba (Ba–P–Ba 91 to 158°) and 5 Ge. Through its 3 P, Ge shares edges with 4 Ba, and corners with 5 Ba and 2 Ge (Ge–P–Ge 141°).", "Another structure of this formula, one built by analogy with a form of Ba₃Si₂As₄, in space group C2/c too but with its atoms arranged differently, lies 89 meV per atom below the crystal. That structure has a formation energy of −0.937 eV per atom and 29.1 Å³ per atom, and is listed with 18 atoms in its primitive cell. On its own mesh of k-points, that structure's gap is 0.8 eV in r²SCAN+rVV10 (a full calculation, which looks between those k-points, may find it up to 1 eV narrower, or closed).", "No moments survive from a start with parallel spins.", "The band gap is direct, at a point near k = (0.86, 0, 0.14). Here k is in the reciprocal axes of the conventional cell.", "In r²SCAN+rVV10, a gap as narrow as this crystal's is often half the real one, or less."], "on_the_method": {"known_error": "On compounds with a large volume per atom in our tests, it missed measured formation enthalpies by 0.06 eV per atom and volumes by 1.7% on average. Its competing phases and elements may have used any of our builds. Put on one zero, their energies agreed within 0.13 meV per atom in nine of ten, but about one magnetic run in fifty ended in another state."}}, "run_times": {"relaxation_and_ground_state": ["The learned potential PET-MAD, first guess at the structure, which DFT may not use (18 atoms): 15 s on 4 vCPUs (AMD EPYC).", "r²SCAN+rVV10 single point, 3 runs (18 atoms): from 6 s (24 k-points, spin-polarised) to 12 s (90 k-points) on 16 vCPUs, summing to 29 s.", "r²SCAN+rVV10 relaxation, 3 runs (18 atoms): from 8 s (24 k-points, 2 steps) to 14 s (48 k-points, 6 steps) on 16 vCPUs, summing to 32 s.", "r²SCAN+rVV10 single point with band energies, 3 runs (18 atoms, 48 k-points): from 18 s (bands at 17 k-points) to 32 s (bands at 92 k-points) on 16 vCPUs (Intel Xeon), summing to 74 s.", "Together these used 37 vCPU-minutes."]}}